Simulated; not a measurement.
{"material": "LaSc₀.₇₅Y₀.₂₅O₃/LaInO₃ on Ba₀.₅Pb₀.₅SnO₃(001)", "family": "junctions of perovskite oxides", "design": {"substrate": "Ba0.5Pb0.5SnO3", "face": "001", "first": "LaSc0.75Y0.25O3", "second": "LaInO3"}, "junction": "LaSc₀.₇₅Y₀.₂₅O₃/LaInO₃ on Ba₀.₅Pb₀.₅SnO₃(001)", "structure": "perovskite", "substrate": "Ba₀.₅Pb₀.₅SnO₃", "face": "(001)", "method": {"program": "dft", "version": "0.2.0 for most permittivities and relaxations of superlattices", "settings": "PAW at 520 eV. Each layer is relaxed in r²SCAN as a strained bulk crystal. Its band edges are those of a dielectric-dependent hybrid, which is PBE0 with its share of exact exchange set once to the inverse of the layer's electronic permittivity in r²SCAN. r²SCAN adds the shifts from a finer k-mesh and from spin–orbit coupling. The potentials at the atoms of an r²SCAN superlattice line up the two layers, whose middles are held while the interfaces relax, and the barriers are the mean of its two interfaces'."}, "check_against_measurements": {"summary": "The barrier for holes was compared with five measured junctions (Schafranek et al., 2011; Treske et al., 2015; Baniecki et al., 2017; Kim et al., 2019; Hoffmann et al., 2026), which are too few for a verdict. Two of the five are photoemission values that their authors think 0.3 and 0.4 eV too small, and two more junctions were left out since laboratories disagree. Its mean error was 0.58 eV in a value, more than the measured values' mean size of 0.34 eV, and 0.43 eV in a change between two junctions, which beats predicting no change (0.73 eV) only through one of the five. Two barriers calculated as 1.1 eV were measured as 0.16 and 0.30 eV, and one calculated as −0.54 eV as 0.15 eV. HSE06, which hadn't been chosen beforehand, did better on the same five, with 0.37 eV in a value and 0.16 eV in a change. The barrier for electrons did worse than predicting no change, with a mean error of 1.2 eV on six junctions, whose values were derived from valence offsets and gaps, or from tunnelling fits that their authors call underestimates (Kim et al., 2017 and 2019; Cho et al., 2021). Alloys and the gaps are unchecked.", "properties": {"barrier for holes": {"bar": "missed, with too few cases, an error in a change of 0.43 eV, against a bar of 0.35 and 0.73 for predicting no change, and an error in a value of 0.58 eV, against a bar of 0.17", "least_change_taken_as_resolved": "0.75 eV"}}, "failed": {"barrier for electrons": "an error in a change of 0.83 eV, against a bar of 0.13 and 0.27 for predicting no change"}}, "warnings": "An alloy is one small ordered cell, the interfaces are undoped, and the atoms don't vibrate. Whether a layer could be grown, or would relax its strain, separate or take another structure, is untested. Each bulk layer keeps a centre of inversion, so a ferroelectric is calculated unpolarised. The superlattice's free planes can polarise. In five junctions with a titanate, barring their moves in the plane changed the r²SCAN line-up by up to 0.05 eV. Relaxed in the DFT code's r²SCAN, eleven alloys' lattice constants lay from 0.1% below to 0.8% above the interpolated ones, so an alloy's strains can be out by that much. Two B cations in equal amounts are in rock-salt order, whose gap may be far from a random alloy's. The layers share an AO plane at one interface and a BO₂ plane at the other, and the barriers are the mean of the two. Those planes leave no charge even where the cations' valences differ, so any electron gas is left out.", "definitions": "The barrier for electrons is the second layer's conduction edge less the first's, and that for holes is the first's valence edge less the second's. Of the four methods, the last is the result, and the only one that the check against measurements speaks of. The substrate only sets the lattice in the plane. Strain is positive under tension, against a lattice that in an alloy is interpolated linearly between calculated ones.", "barriers_from_the_first_layer_into_the_second_eV": {"r²SCAN": {"electrons": -0.81, "holes": -0.16}, "HSE06": {"electrons": -1.275, "holes": -0.211}, "dielectric-dependent hybrid": {"electrons": -1.259, "holes": -0.188}, "that hybrid with spin–orbit coupling": {"electrons": -1.263, "holes": -0.184}}, "calculated_alignment": "straddling (type I)", "layers": [{"material": "LaSc₀.₇₅Y₀.₂₅O₃", "is_an_ordered_model_of_an_alloy": true, "strains_along_the_cell_vectors_in_the_plane_percent": [0.02, 0.02], "principal_strains_in_the_plane_percent": [0.02, 0.02], "strain_along_the_growth_percent": 0.14, "mean_bonds_A": {"Sc–O": 2.12, "Y–O": 2.225}, "mean_B_O_B_angles_degrees": {"in the plane": 146.7, "across the plane": 144.5}, "electronic_permittivity_r2scan": 4.53, "share_of_exact_exchange": 0.221, "orbitals_of_the_edges_r2scan": {"valence": {"O 2p": 0.963, "La 5p": 0.008, "La 5d": 0.017, "La 4f": 0.005}, "conduction": {"O 2p": 0.021, "Sc 3d": 0.556, "Y 4d": 0.062, "La 5d": 0.096, "La 4f": 0.264}}, "gap_eV": {"r²SCAN": 4.483, "HSE06": 5.82, "dielectric-dependent hybrid": 6.272, "that hybrid with spin–orbit coupling": 6.271}, "structure_before_relaxing_A": {"symbols": ["O", "O", "O", "O", "O", "O", "O", "O", "O", "O", "O", "O", "Sc", "Sc", "Sc", "Y", "La", "La", "La", "La"], "cell": [[5.801, 0.0, 0.0], [0.0, 5.801, 0.0], [0.0, 0.0, 8.201152]], "positions": [[1.305225, 1.595275, -0.20504], [4.205725, 1.305225, 0.20504], [1.595275, 4.495775, -0.20504], [4.495775, 4.205725, 0.20504], [0.290034, 0.0, 2.050288], [2.610466, 2.9005, 2.050288], [1.305225, 1.595275, 4.305616], [4.205725, 1.305225, 3.895536], [1.595275, 4.495775, 4.305616], [4.495775, 4.205725, 3.895536], [-0.290034, 0.0, 6.150864], [3.190534, 2.9005, 6.150864], [0.0, 0.0, 0.0], [2.9005, 2.9005, 0.0], [0.0, 0.0, 4.100576], [2.9005, 2.9005, 4.100576], [2.9005, 0.0, 2.050288], [0.0, 2.9005, 2.050288], [2.9005, 0.0, 6.150864], [0.0, 2.9005, 6.150864]]}, "structure_after_relaxing_A": {"symbols": ["O", "O", "O", "O", "O", "O", "O", "O", "O", "O", "O", "O", "Sc", "Sc", "Sc", "Y", "La", "La", "La", "La"], "cell": [[5.801, 0.0, 0.0], [0.0, 5.801, 0.0], [-0.029994, -0.026386, 8.213349]], "positions": [[1.181645, 1.668884, 7.776996], [4.110685, 1.196101, 0.446371], [1.660321, 4.578513, 7.766977], [4.589361, 4.10573, 0.436353], [0.608277, 0.206885, 2.038985], [2.269653, 3.117229, 1.975481], [1.061876, 1.715305, 4.590098], [4.083524, 1.083211, 3.601011], [1.687483, 4.691403, 4.612338], [4.70913, 4.059308, 3.623251], [5.16273, -0.233271, 6.174364], [3.501354, 2.657384, 6.237868], [-0.0, 0.0, 0.0], [2.9005, 2.9005, 0.0], [-0.014997, -0.013193, 4.106674], [2.885503, 2.887307, 4.106674], [2.960637, -0.241207, 1.995109], [-0.065503, 2.634835, 2.011066], [2.810369, 0.214821, 6.21824], [0.035509, 3.139779, 6.202283]]}}, {"material": "LaInO₃", "is_an_ordered_model_of_an_alloy": false, "strains_along_the_cell_vectors_in_the_plane_percent": [-0.65, -0.65], "principal_strains_in_the_plane_percent": [-0.65, -0.65], "strain_along_the_growth_percent": 0.68, "mean_bonds_A": {"In–O": 2.164}, "mean_B_O_B_angles_degrees": {"in the plane": 144.9, "across the plane": 143.2}, "electronic_permittivity_r2scan": 4.47, "share_of_exact_exchange": 0.224, "orbitals_of_the_edges_r2scan": {"valence": {"O 2p": 0.935, "In 4d": 0.055, "La 4f": 0.008}, "conduction": {"O 2s": 0.248, "O 2p": 0.158, "In 5s": 0.339, "La 5s": 0.022, "La 6s": 0.222, "La 4f": 0.009}}, "gap_eV": {"r²SCAN": 3.513, "HSE06": 4.335, "dielectric-dependent hybrid": 4.824, "that hybrid with spin–orbit coupling": 4.824}, "structure_before_relaxing_A": {"symbols": ["O", "O", "O", "O", "O", "O", "O", "O", "O", "O", "O", "O", "In", "In", "In", "In", "La", "La", "La", "La"], "cell": [[5.801, 0.0, 0.0], [0.0, 5.801, 0.0], [0.0, 0.0, 8.289411]], "positions": [[1.305225, 1.595275, -0.20725], [4.205725, 1.305225, 0.20725], [1.595275, 4.495775, -0.20725], [4.495775, 4.205725, 0.20725], [0.290029, 0.0, 2.072353], [2.610471, 2.9005, 2.072353], [1.305225, 1.595275, 4.351955], [4.205725, 1.305225, 3.937455], [1.595275, 4.495775, 4.351955], [4.495775, 4.205725, 3.937455], [-0.290029, 0.0, 6.217058], [3.190529, 2.9005, 6.217058], [0.0, 0.0, 0.0], [2.9005, 2.9005, 0.0], [0.0, 0.0, 4.144705], [2.9005, 2.9005, 4.144705], [2.9005, 0.0, 2.072353], [0.0, 2.9005, 2.072353], [2.9005, 0.0, 6.217058], [0.0, 2.9005, 6.217058]]}, "structure_after_relaxing_A": {"symbols": ["O", "O", "O", "O", "O", "O", "O", "O", "O", "O", "O", "O", "In", "In", "In", "In", "La", "La", "La", "La"], "cell": [[5.801, 0.0, 0.0], [0.0, 5.801, 0.0], [0.0, 0.0, 8.313317]], "positions": [[1.157024, 1.741187, 7.812412], [4.057524, 1.159313, 0.500905], [1.743476, 4.641687, 7.812412], [4.643976, 4.059813, 0.500905], [0.64732, 0.242426, 2.078329], [2.25318, 3.142926, 2.078329], [1.157024, 1.741187, 4.657564], [4.057524, 1.159313, 3.655753], [1.743476, 4.641687, 4.657564], [4.643976, 4.059813, 3.655753], [5.15368, -0.242426, 6.234988], [3.54782, 2.658074, 6.234988], [0.0, -0.0, -0.0], [2.9005, 2.9005, -0.0], [-0.0, -0.0, 4.156658], [2.9005, 2.9005, 4.156658], [2.97641, -0.270816, 2.078329], [-0.07591, 2.629684, 2.078329], [2.82459, 0.270816, 6.234988], [0.07591, 3.171316, 6.234988]]}}], "superlattice": {"thicknesses_A": {"LaInO₃": 22.9, "LaSc₀.₇₅Y₀.₂₅O₃": 26.7}, "atoms_held": [1, 3, 6, 8, 11, 14, 17, 20, 23, 26, 29, 31, 34, 36, 39, 42, 45, 48, 51, 53, 56, 59, 63, 66, 70, 73, 76, 79, 82, 85, 89, 92, 95, 98, 102, 105, 108, 111, 115, 118], "structure_before_relaxing_A": {"symbols": ["O", "O", "O", "O", "O", "O", "O", "O", "O", "O", "O", "O", "O", "O", "O", "O", "O", "O", "O", "O", "O", "O", "O", "O", "O", "O", "O", "O", "O", "O", "O", "O", "O", "In", "In", "In", "In", "In", "In", "In", "In", "In", "In", "In", "La", "La", "La", "La", "La", "La", "La", "La", "La", "La", "La", "O", "O", "O", "O", "O", "O", "O", "O", "O", "O", "O", "O", "O", "O", "O", "O", "O", "O", "O", "O", "O", "O", "O", "O", "O", "O", "O", "O", "O", "O", "O", "O", "O", "O", "O", "O", "O", "O", "O", "Sc", "Sc", "Sc", "Sc", "Sc", "Sc", "Sc", "Sc", "Sc", "Sc", "Y", "Y", "Y", "La", "La", "La", "La", "La", "La", "La", "La", "La", "La", "La", "La", "La"], "cell": [[5.801, 0.0, 0.0], [0.0, 5.801, 0.0], [-0.09748, -0.085754, 49.555006]], "positions": [[1.059544, 1.655433, 49.054101], [1.157024, 1.741187, 7.812412], [1.157024, 1.741187, 16.125729], [4.057524, 1.159313, 8.814222], [4.057524, 1.159313, 17.127539], [1.645996, 4.555932, 49.054101], [1.743476, 4.641687, 7.812412], [1.743476, 4.641687, 16.125729], [4.643976, 4.059813, 8.814222], [4.643976, 4.059813, 17.127539], [0.64732, 0.242426, 2.078329], [0.64732, 0.242426, 10.391646], [0.64732, 0.242426, 18.704963], [2.25318, 3.142926, 2.078329], [2.25318, 3.142926, 10.391646], [2.25318, 3.142926, 18.704963], [1.157024, 1.741187, 4.657564], [1.157024, 1.741187, 12.970881], [1.157024, 1.741187, 21.284198], [4.057524, 1.159313, 3.655753], [4.057524, 1.159313, 11.96907], [4.057524, 1.159313, 20.282387], [1.743476, 4.641687, 4.657564], [1.743476, 4.641687, 12.970881], [1.743476, 4.641687, 21.284198], [4.643976, 4.059813, 3.655753], [4.643976, 4.059813, 11.96907], [4.643976, 4.059813, 20.282387], [5.15368, 5.558574, 6.234988], [5.15368, 5.558574, 14.548305], [3.54782, 2.658074, 6.234988], [3.54782, 2.658074, 14.548305], [3.54782, 2.658074, 22.861622], [-0.0, -0.0, 0.0], [-0.0, -0.0, 8.313317], [-0.0, -0.0, 16.626634], [2.9005, 2.9005, 8.313317], [2.9005, 2.9005, 16.626634], [-0.0, -0.0, 4.156658], [-0.0, -0.0, 12.469975], [-0.0, -0.0, 20.783292], [2.9005, 2.9005, 4.156658], [2.9005, 2.9005, 12.469975], [2.9005, 2.9005, 20.783292], [2.97641, 5.530184, 2.078329], [2.97641, 5.530184, 10.391646], [2.97641, 5.530184, 18.704963], [5.72509, 2.629684, 2.078329], [5.72509, 2.629684, 10.391646], [5.72509, 2.629684, 18.704963], [2.82459, 0.270816, 6.234988], [2.82459, 0.270816, 14.548305], [0.07591, 3.171316, 6.234988], [0.07591, 3.171316, 14.548305], [0.07591, 3.171316, 22.861622], [1.20414, 1.688674, 24.478606], [1.174146, 1.662288, 32.691955], [1.144152, 1.635902, 40.905304], [4.103186, 1.189505, 25.36133], [4.073192, 1.163119, 33.574679], [4.043198, 1.136733, 41.788028], [4.110685, 1.196101, 0.446371], [1.682816, 4.598303, 24.468587], [1.652822, 4.571917, 32.681936], [1.622828, 4.545531, 40.895285], [4.581862, 4.099134, 25.351312], [4.551868, 4.072748, 33.564661], [4.521874, 4.046362, 41.77801], [4.589361, 4.10573, 0.436353], [0.600778, 0.200289, 26.953944], [0.570784, 0.173903, 35.167293], [0.54079, 0.147517, 43.380642], [2.262154, 3.110633, 26.89044], [2.23216, 3.084247, 35.103789], [2.202166, 3.057861, 43.317138], [1.054377, 1.708709, 29.505057], [1.024383, 1.682323, 37.718406], [0.994389, 1.655937, 45.931755], [4.076025, 1.076615, 28.51597], [4.046031, 1.050229, 36.729319], [4.016037, 1.023843, 44.942668], [1.679984, 4.684807, 29.527297], [1.64999, 4.658421, 37.740646], [1.619996, 4.632035, 45.953995], [4.701631, 4.052712, 28.53821], [4.671637, 4.026326, 36.751559], [4.641643, 3.99994, 44.964908], [5.185225, 5.587519, 22.875974], [5.155231, 5.561133, 31.089323], [5.125237, 5.534747, 39.302672], [5.095243, 5.508361, 47.516021], [3.493855, 2.650788, 31.152827], [3.463861, 2.624402, 39.366176], [3.433867, 2.598016, 47.579525], [-0.007499, -0.006596, 24.914959], [-0.037493, -0.032982, 33.128308], [-0.067487, -0.059368, 41.341657], [2.893001, 2.893904, 24.914959], [2.863007, 2.867518, 33.128308], [2.833013, 2.841132, 41.341657], [2.9005, 2.9005, 0.0], [-0.022496, -0.019789, 29.021633], [-0.05249, -0.046175, 37.234982], [-0.082484, -0.072561, 45.448331], [2.878004, 2.880711, 29.021633], [2.84801, 2.854325, 37.234982], [2.818016, 2.827939, 45.448331], [2.953138, 5.553197, 26.910068], [2.923144, 5.526811, 35.123417], [2.89315, 5.500425, 43.336766], [5.727998, 2.628239, 26.926025], [5.698004, 2.601853, 35.139374], [5.66801, 2.575467, 43.352723], [2.832864, 0.234611, 22.91985], [2.80287, 0.208225, 31.133199], [2.772876, 0.181839, 39.346548], [2.742882, 0.155453, 47.559897], [0.02801, 3.133183, 31.117242], [-0.001984, 3.106797, 39.330591], [-0.031978, 3.080411, 47.54394]]}, "structure_after_relaxing_A": {"symbols": ["O", "O", "O", "O", "O", "O", "O", "O", "O", "O", "O", "O", "O", "O", "O", "O", "O", "O", "O", "O", "O", "O", "O", "O", "O", "O", "O", "O", "O", "O", "O", "O", "O", "In", "In", "In", "In", "In", "In", "In", "In", "In", "In", "In", "La", "La", "La", "La", "La", "La", "La", "La", "La", "La", "La", "O", "O", "O", "O", "O", "O", "O", "O", "O", "O", "O", "O", "O", "O", "O", "O", "O", "O", "O", "O", "O", "O", "O", "O", "O", "O", "O", "O", "O", "O", "O", "O", "O", "O", "O", "O", "O", "O", "O", "Sc", "Sc", "Sc", "Sc", "Sc", "Sc", "Sc", "Sc", "Sc", "Sc", "Y", "Y", "Y", "La", "La", "La", "La", "La", "La", "La", "La", "La", "La", "La", "La", "La"], "cell": [[5.801, 0.0, 0.0], [0.0, 5.801, 0.0], [-0.09748, -0.085754, 49.555006]], "positions": [[1.105497, 1.653705, 49.137971], [1.157024, 1.741187, 7.812412], [1.157343, 1.738954, 16.127711], [4.057524, 1.159313, 8.814222], [4.057362, 1.158354, 17.139073], [1.636716, 4.504167, 49.12067], [1.743476, 4.641687, 7.812412], [1.742536, 4.639945, 16.127907], [4.643976, 4.059813, 8.814222], [4.642997, 4.058646, 17.139141], [0.633481, 0.226516, 2.088601], [0.64732, 0.242426, 10.391646], [0.644579, 0.239897, 18.71629], [2.275844, 3.120844, 2.060533], [2.25318, 3.142926, 10.391646], [2.253177, 3.140094, 18.714095], [1.152263, 1.743266, 4.652238], [1.157024, 1.741187, 12.970881], [1.149563, 1.741795, 21.29646], [4.052648, 1.155029, 3.663905], [4.057524, 1.159313, 11.96907], [4.049511, 1.146079, 20.307192], [1.744285, 4.642996, 4.652062], [1.743476, 4.641687, 12.970881], [1.745584, 4.640849, 21.29489], [4.64323, 4.055318, 3.651375], [4.643976, 4.059813, 11.96907], [4.648395, 4.047558, 20.30919], [5.152848, 5.557505, 6.236561], [5.15368, 5.558574, 14.548305], [3.545488, 2.659176, 6.234134], [3.54782, 2.658074, 14.548305], [3.51026, 2.684451, 22.882333], [-0.013609, -0.00399, 0.018724], [0.0, 0.0, 8.313317], [-0.000719, -0.001158, 16.632562], [2.9005, 2.9005, 8.313317], [2.900236, 2.899309, 16.631625], [-0.006035, -0.00143, 4.161229], [0.0, 0.0, 12.469975], [0.00113, -0.006827, 20.801827], [2.898616, 2.899005, 4.151162], [2.9005, 2.9005, 12.469975], [2.894537, 2.893863, 20.796357], [2.967568, 5.531597, 2.08674], [2.97641, 5.530184, 10.391646], [2.974667, 5.527225, 18.717863], [5.734642, 2.632293, 2.072831], [5.72509, 2.629684, 10.391646], [5.72355, 2.626284, 18.719807], [2.823634, 0.271778, 6.233461], [2.82459, 0.270816, 14.548305], [0.073809, 3.169599, 6.234041], [0.07591, 3.171316, 14.548305], [0.061137, 3.151471, 22.881795], [1.20552, 1.696727, 24.459971], [1.174146, 1.662288, 32.691955], [1.145105, 1.634889, 40.904376], [4.110636, 1.196934, 25.331448], [4.073192, 1.163119, 33.574679], [4.045096, 1.135123, 41.78636], [4.049414, 1.190624, 0.516971], [1.698293, 4.608964, 24.452403], [1.652822, 4.571917, 32.681936], [1.623227, 4.543077, 40.896388], [4.592488, 4.095856, 25.333288], [4.551868, 4.072748, 33.564661], [4.522641, 4.04543, 41.777089], [4.589272, 4.055296, 0.492785], [0.610163, 0.200505, 26.943505], [0.570784, 0.173903, 35.167293], [0.546765, 0.145801, 43.380344], [2.271199, 3.110299, 26.86876], [2.23216, 3.084247, 35.103789], [2.204702, 3.052744, 43.324937], [1.06167, 1.706296, 29.502975], [1.024383, 1.682323, 37.718406], [1.006236, 1.641571, 45.955164], [4.086008, 1.08303, 28.49475], [4.046031, 1.050229, 36.729319], [4.028774, 1.03287, 44.930469], [1.678573, 4.680474, 29.524311], [1.64999, 4.658421, 37.740646], [1.615127, 4.621963, 45.961458], [4.700997, 4.059649, 28.518574], [4.671637, 4.026326, 36.751559], [4.63607, 4.003373, 44.953025], [5.189931, 5.582626, 22.894906], [5.155157, 5.561786, 31.084154], [5.125237, 5.534747, 39.302672], [5.063091, 5.48652, 47.485185], [3.494677, 2.651686, 31.145839], [3.463861, 2.624402, 39.366176], [3.440735, 2.579851, 47.606427], [0.007264, -0.0067, 24.909883], [-0.037493, -0.032982, 33.128308], [-0.065448, -0.060053, 41.340536], [2.895358, 2.902078, 24.885612], [2.863007, 2.867518, 33.128308], [2.83288, 2.839099, 41.34397], [2.902855, 2.887406, 0.047325], [-0.018397, -0.018417, 29.011805], [-0.05249, -0.046175, 37.234982], [-0.080902, -0.07558, 45.439855], [2.88165, 2.882092, 29.008765], [2.84801, 2.854325, 37.234982], [2.824256, 2.824374, 45.461586], [2.965924, 5.555723, 26.886302], [2.923144, 5.526811, 35.123417], [2.899613, 5.496856, 43.338033], [5.732034, 2.63161, 26.909885], [5.698004, 2.601853, 35.139374], [5.667484, 2.575808, 43.350267], [2.836603, 0.250595, 22.877548], [2.801986, 0.208572, 31.129331], [2.772876, 0.181839, 39.346548], [2.72433, 0.157918, 47.569354], [0.031898, 3.132999, 31.113365], [-0.001984, 3.106797, 39.330591], [-0.027698, 3.081163, 47.553412]]}}, "run_times": ["r²SCAN relaxation of a strained layer in the DFT code, 4 runs (20 atoms): 35 to 132 s each on 16 vCPUs (AMD EPYC, Intel Xeon).", "r²SCAN bands and permittivity of a strained layer in the DFT code, 2 runs (20 atoms): 67 to 169 s each on 16 vCPUs (AMD EPYC, Intel Xeon).", "r²SCAN, HSE06, dielectric-dependent hybrid and spin–orbit levels of a strained layer in the DFT code, 2 runs (20 atoms): 323 to 433 s each on 16 vCPUs (Intel Xeon).", "r²SCAN relaxation of the superlattice (120 atoms): 294 s on 16 vCPUs (Intel Xeon)."]}